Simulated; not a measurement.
{"formula": "Ba3MgNb2O9", "space_group": "P-3m1", "property": "the electronic and static permittivities, Born charges and optical vibrations at Γ", "method": {"name": "the dielectric response, starting from the crystal as relaxed in B3LYP", "program": "our DFT code", "run_in": "B3LYP", "by_quantity": ["birefringence: B3LYP, of the electrons alone, at long wavelengths; in size", "refractive index: B3LYP, of the electrons alone, at long wavelengths"], "in_general": "Perturbation theory gives the electronic permittivity and, except in most magnets, the Born charges. Where it can't take the ground state's functional, another stands in. Harmonic vibrations give the ions' part. Against measurements, r²SCAN's electronic permittivity was typically 5% off (HSE06's 2%), at worst 31% high or 66% low, and the top frequency 3%. Across 120 crystals, r²SCAN's static permittivity was typically 4% off below 20, and 21% above. Our DFT code gives the electrons' response and force constants. A repeat uses VASP. Our own scripts take slopes where runs give only forces or Berry phases, impose symmetry and sum rules, find the modes, and apply Gonze and Lee's formulas.", "caveats": ["Our DFT code calculated the response to a field and the vibrations at Γ by perturbation theory in B3LYP, for the relaxed crystal. The force constants come from a coarser k-mesh than usual, and are corrected by the change that r²SCAN shows between the two. The field's k-mesh was a little too coarse. So the response is corrected by two thirds of the change that r²SCAN shows from that mesh to a converged one, since HSE06's electronic permittivity changed by about that share in our tests.", "Those differ slightly, which adds to the error of any difference between the runs, and can by itself fail a check."]}, "values": {"electronic_permittivity": 4.21, "static_permittivity": 53.3, "refractive_index": 2.052, "birefringence": 0.031, "lowest_optical_vibration_at_Γ_in_cm⁻¹": 94, "highest_vibration_at_Γ_without_the_longitudinal_shift_in_cm⁻¹": 777, "highest_vibration_at_Γ_with_the_longitudinal_shift_in_cm⁻¹": 781}, "structure": {"cell": {"a": 5.83, "c": 7.156}, "sites": [["Ba", "1a", 0, 0, 0], ["Ba", "2d", "1/3", "2/3", 0.3324], ["Mg", "1b", 0, 0, 0.5], ["Nb", "2d", "1/3", "2/3", 0.8212], ["O", "3e", 0.5, 0, 0], ["O", "6i", 0.1728, 0.8272, 0.6756]], "relaxed_in": "B3LYP", "starting_structure": "a measured one from the Crystallography Open Database"}, "notes_on_the_results": {"notes": ["Our DFT code calculated the response to a field and the vibrations at Γ by perturbation theory in B3LYP, for the relaxed crystal. The force constants come from a coarser k-mesh than usual, and are corrected by the change that r²SCAN shows between the two. The field's k-mesh was a little too coarse. So the response is corrected by two thirds of the change that r²SCAN shows from that mesh to a converged one, since HSE06's electronic permittivity changed by about that share in our tests. Uncorrected, its mean is 4.19.", "Electronic permittivity ε∞, with the ions held: 4.25 in the plane of a and b and 4.12 along c, with a mean of 4.21. Well below the gap and above the vibrations, the mean gives a refractive index of 2.052, and the birefringence is 0.031, with the lower index for a field along c.", "Born charges in e, as means over directions: Ba1 +2.69 (principal values +2.02, +3.03 and +3.03), Ba2 +2.75 (principal values +2.59, +2.59 and +3.06), Mg +2.89, Nb +6.48, O1 −2.91 (principal values −5.08, −1.86 and −1.81), O2 −2.55 (principal values −3.69, −1.99 and −1.98).", "Static permittivity, with the ions free and the cell held: 64.8 in the plane of a and b and 30.5 along c, with a mean of 53.3. Of the 49.1 that the ions add to the mean, 27.2 comes from the vibration at 122 cm⁻¹ (kinetic energy 66% O and 31% Ba) and 7.91 from that at 181 cm⁻¹ (61% O and 33% Nb). The lowest vibration that adds 0.1 or more is at 94 cm⁻¹ (95% Ba), and adds 0.67. The polar vibrations' mean frequency, weighted by what each adds and taken over inverse squares, is 137 cm⁻¹.", "Optical vibrations at Γ, without the longitudinal shift, run from 94 to 777 cm⁻¹, and number 42. The lowest one's kinetic energy is 95% Ba, and the highest one's 94% O. With the field that a long polar wave brings, the highest frequency in any direction is 781 cm⁻¹."]}, "run_times": {"this_calculation": ["Our DFT code, B3LYP DFPT Γ-point phonons with their ground state (15 atoms, 18 k-points): 8.0 min on 16 vCPUs (Intel Xeon).", "Our DFT code, r²SCAN DFPT Γ-point phonons with their ground state (15 atoms, 18 k-points): 50 s on 4 vCPUs (Intel Xeon).", "Our DFT code, r²SCAN DFPT Γ-point phonons with their ground state (15 atoms, 4×4×4 k-mesh): 14 s on 16 vCPUs (AMD EPYC).", "Our DFT code, B3LYP single point (15 atoms, 18 k-points): 11 s on 16 vCPUs (Intel Xeon).", "Our DFT code, B3LYP DFPT permittivity and Born charges with their ground state (15 atoms, 18 k-points): 67 s on 16 vCPUs (AMD EPYC).", "Our DFT code, r²SCAN DFPT permittivity and Born charges with their ground state (15 atoms, 18 k-points): 41 s on 4 vCPUs (Intel Xeon).", "Our DFT code, r²SCAN DFPT permittivity and Born charges with their ground state (15 atoms, 4×4×4 k-mesh, 4×4×4 k-mesh for the density and further k-points of its own for the field's response): 10 s on 16 vCPUs (AMD EPYC).", "Together these used 2.7 vCPU-hours."]}}